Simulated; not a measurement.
{"material": "amorphous B₆₅La₂₃Si₁₂ oxynitride with 10% N", "family": "silicate glasses and oxynitrides", "design": {"base": "B", "second": "Si", "second_percent": 12, "third": "La", "third_percent": 23, "fourth": null, "fourth_percent": 0, "nitrogen": 10}, "nominal_atomic_percent": {"B": 26.15, "La": 9.25, "N": 5.98, "O": 53.79, "Si": 4.83}, "method": "One cell of this glass, which learned potentials quenched from the melt and DFT then relaxed. One cell's values scatter about the glass's. Springs kept the hot anions from pairing. So fast a quench leaves more disorder than a real glass has, and the composition may really crystallise or unmix. VASP then calculated the cells in r²SCAN+rVV10 at one k-point, without spin. A cell counts as relaxed if no force is over 0.15 eV/Å. A learned potential proposes how the ions follow a strain or a field, and directions in which it slides are pinned. That can leave one cell's modulus a fifth too high. The moduli are Voigt's averages, an upper bound. Neighbours are counted within 1.32 times the cation's usual distance to its three nearest anions, and their means are over the cations. The mean bond length averages each kind of bond's median. The formation energy is from the elements' crystals and molecules, whose runs had their own cutoff and k-meshes, with no correction. The electrons' responses are plain r²SCAN's. The spectrum is of independent electrons on a finer mesh, with the empty bands raised by HSE06's shift. Tauc's line is fitted where α is 30,000 to 200,000 per cm, and no gap is given where it ends well below the cells' lowest transitions. The index is at 633 nm, from ε∞ in a finite field, with that spectrum's dispersion.", "check_against_measurements": {"summary": "Against measurements on dense films and bulk glasses of oxides and oxynitrides, this method's mean error, and its root-mean-square error in a change, were: density 1% low and 5% (45 cases); Young's modulus 18% low and 21% (29 cases); index 1% high and 3% (34 cases); dielectric constant κ 3% low and 37% (76 cases); Tauc gap 13% low and 23% (31 cases, and 1 with no value). Over amorphous materials of all sorts, they were 1% high and 2% for 50 bond lengths, and 1% high and 13% for 53 coordination numbers. No formation energy or thermal conductivity was compared.", "properties": {"density": {"bar": "met", "least_change_taken_as_resolved": "12%"}, "Young's modulus": {"bar": "missed, with an error in a change of 21% (23% among films), against a bar of 11% and 64% for predicting no change", "least_change_taken_as_resolved": "26%"}, "refractive index": {"bar": "missed, with an error in a change of 4.1% among films, against a bar of 3.5% and 19% for predicting no change", "least_change_taken_as_resolved": "7%"}, "dielectric constant κ": {"bar": "missed, with an error in a change of 37% (45% among films), against a bar of 15% and 90% for predicting no change", "least_change_taken_as_resolved": "57%"}, "Tauc gap": {"bar": "missed, with an error in a change of 23%, against a bar of 9% and 39% for predicting no change", "least_change_taken_as_resolved": "26%"}, "mean bond length": {"bar": "missed, with an error in a change of 2.7% among films, against a bar of 2% and 22% for predicting no change", "least_change_taken_as_resolved": "4%"}, "mean coordination number": {"bar": "missed, with an error in a change of 13% (15% among films), against a bar of 10% and 69% for predicting no change", "least_change_taken_as_resolved": "17%"}}}, "atoms_in_the_cell": {"B": 26, "La": 10, "N": 6, "O": 55, "Si": 5}, "density_g_per_cm3": 3.678, "youngs_modulus_gpa": 44.003, "mean_coordination": 4.39, "mean_bond_length_angstrom": 1.943, "formation_energy_ev_per_atom": -2.755, "static_dielectric_constant": 11.485, "refractive_index": 1.75, "tauc_gap_ev": 5.451, "bulk_modulus_gpa": 60.524, "shear_modulus_gpa": 15.957, "electronic_dielectric_constant": 3.008, "hse06_gap_between_levels_at_gamma_ev": 5.407, "failures": [], "structure_from_the_learned_potential": {"cubic_cell_side_angstrom": 10.811, "positions_angstrom": {"B": [[2.643, 0.212, 9.32], [10.714, 7.653, 5.868], [7.612, 5.62, 5.256], [4.462, 3.489, 8.513], [6.544, 0.984, 8.306], [5.647, 10.361, 6.215], [1.322, 9.192, 4.688], [0.034, 3.201, 7.757], [2.994, 2.64, 10.521], [8.353, 5.566, 3.052], [8.786, 9.776, 9.197], [4.354, 10.764, 4.103], [0.938, 3.569, 0.827], [4.829, 4.103, 3.492], [2.551, 6.055, 7.871], [8.075, 5.039, 9.999], [9.993, 9.338, 7.248], [9.958, 5.35, 1.01], [5.877, 4.831, 9.696], [8.22, 0.869, 3.356], [8.603, 2.412, 7.557], [2.221, 8.351, 2.538], [0.635, 5.173, 6.114], [0.816, 9.282, 9.256], [6.669, 2.502, 2.411], [9.19, 10.017, 1.912]], "La": [[7.325, 7.857, 0.536], [6.204, 2.395, 5.515], [7.64, 8.654, 4.511], [10.287, 6.581, 8.837], [1.351, 0.513, 1.486], [10.082, 3.304, 4.34], [5.789, 7.265, 7.936], [3.105, 5.987, 4.808], [8.707, 2.014, 10.634], [3.142, 5.83, 0.734]], "N": [[2.343, 3.462, 0.636], [10.383, 9.601, 1.306], [4.887, 0.35, 5.336], [8.134, 4.845, 4.332], [9.693, 8.642, 6.058], [9.714, 2.679, 8.386]], "O": [[1.284, 10.473, 9.664], [6.409, 0.347, 7.118], [7.745, 6.719, 2.775], [5.229, 10.315, 0.788], [9.282, 4.746, 10.604], [0.753, 1.462, 3.681], [1.412, 9.296, 3.351], [3.949, 2.955, 7.369], [5.544, 4.333, 8.409], [2.778, 1.284, 10.383], [5.183, 7.799, 1.481], [9.297, 4.922, 2.245], [1.872, 5.378, 6.831], [5.762, 0.773, 9.386], [1.355, 7.484, 1.717], [5.979, 8.895, 9.519], [3.173, 0.587, 3.645], [6.998, 4.251, 10.3], [7.151, 6.474, 6.055], [2.069, 6.069, 9.125], [7.71, 2.195, 3.387], [10.541, 6.378, 6.373], [5.906, 9.021, 6.2], [10.674, 4.043, 6.639], [7.933, 6.062, 9.135], [4.909, 4.34, 4.847], [0.376, 8.923, 7.982], [2.159, 2.04, 5.764], [9.047, 0.588, 2.276], [7.424, 2.04, 8.337], [0.049, 2.527, 0.921], [3.101, 7.543, 3.251], [7.941, 0.112, 4.397], [4.002, 3.272, 9.763], [8.32, 10.625, 10.123], [1.35, 2.934, 8.126], [0.881, 4.976, 4.719], [5.277, 5.918, 10.17], [8.462, 2.519, 6.207], [3.698, 6.632, 7.363], [1.472, 10.323, 5.439], [4.97, 9.816, 3.306], [4.056, 4.859, 2.705], [6.818, 2.255, 1.161], [2.721, 0.703, 7.99], [3.614, 9.984, 9.505], [8.878, 8.427, 9.432], [8.114, 9.246, 2.228], [9.203, 10.235, 7.928], [0.512, 4.913, 0.976], [1.125, 7.936, 5.268], [5.535, 2.949, 3.087], [0.725, 8.221, 10.15], [2.942, 9.291, 1.595], [9.858, 6.829, 0.742]], "Si": [[0.107, 8.096, 0.888], [1.896, 0.895, 4.656], [2.509, 2.126, 7.339], [4.56, 9.226, 1.816], [5.134, 10.195, 9.979]]}}, "structure_relaxed_by_dft": {"cubic_cell_side_angstrom": 10.78, "positions_angstrom": {"B": [[2.592, 0.216, 9.311], [10.529, 7.714, 5.751], [7.569, 5.587, 5.116], [4.518, 3.446, 8.572], [6.559, 0.951, 8.28], [5.639, 10.334, 6.208], [1.262, 9.216, 4.662], [0.071, 3.235, 7.817], [3.021, 2.609, 10.56], [8.329, 5.477, 2.953], [8.662, 9.68, 9.174], [4.36, 10.77, 4.093], [0.966, 3.526, 0.856], [4.791, 4.123, 3.548], [2.602, 6.093, 7.94], [8.22, 4.936, 9.804], [9.872, 9.38, 7.198], [9.969, 5.285, 0.938], [6.005, 4.793, 9.722], [8.237, 0.858, 3.3], [8.66, 2.311, 7.575], [2.205, 8.359, 2.56], [0.485, 5.31, 6.177], [0.764, 9.275, 9.2], [6.631, 2.501, 2.406], [9.139, 9.965, 1.831]], "La": [[7.292, 7.77, 0.528], [6.198, 2.421, 5.522], [7.52, 8.66, 4.422], [10.318, 6.55, 8.675], [1.315, 0.505, 1.493], [10.041, 3.253, 4.494], [5.89, 7.175, 7.878], [3.031, 6.014, 4.873], [8.67, 1.953, 10.643], [3.18, 5.781, 0.737]], "N": [[2.373, 3.412, 0.719], [10.336, 9.524, 1.264], [4.902, 0.374, 5.324], [8.12, 4.767, 4.242], [9.563, 8.73, 5.995], [9.807, 2.49, 8.363]], "O": [[1.23, 10.451, 9.658], [6.437, 0.346, 7.077], [7.761, 6.675, 2.743], [5.207, 10.276, 0.752], [9.455, 4.717, 10.386], [0.739, 1.508, 3.696], [1.351, 9.323, 3.317], [4.009, 2.913, 7.415], [5.624, 4.254, 8.469], [2.77, 1.261, 10.383], [5.176, 7.775, 1.528], [9.19, 4.81, 2.083], [1.563, 5.874, 7.002], [5.722, 0.74, 9.318], [1.384, 7.463, 1.704], [5.909, 8.817, 9.453], [3.173, 0.622, 3.64], [7.149, 4.247, 10.322], [7.052, 6.467, 5.853], [2.298, 6.031, 9.244], [7.679, 2.158, 3.364], [10.246, 6.416, 6.131], [5.848, 8.984, 6.21], [10.522, 4.26, 6.894], [8.028, 5.827, 8.811], [4.858, 4.334, 4.91], [0.303, 8.952, 7.926], [2.173, 2.081, 5.767], [9.023, 0.582, 2.179], [7.472, 1.98, 8.356], [0.061, 2.487, 0.858], [3.063, 7.603, 3.358], [8.054, 0.095, 4.359], [4.031, 3.259, 9.817], [8.233, 10.484, 10.164], [1.44, 3.103, 8.083], [0.909, 4.873, 4.89], [5.441, 5.912, 10.181], [8.482, 2.494, 6.224], [3.787, 6.427, 7.317], [1.472, 10.332, 5.426], [4.991, 9.831, 3.29], [4.014, 4.887, 2.773], [6.738, 2.223, 1.154], [2.629, 0.723, 7.982], [3.558, 9.943, 9.458], [8.729, 8.304, 9.3], [8.039, 9.227, 2.159], [9.078, 10.224, 7.942], [0.555, 4.869, 1.035], [1.006, 7.961, 5.212], [5.544, 3.001, 3.128], [0.702, 8.181, 10.065], [2.938, 9.285, 1.614], [9.849, 6.764, 0.698]], "Si": [[0.124, 8.029, 0.848], [1.903, 0.938, 4.652], [2.529, 2.161, 7.346], [4.558, 9.218, 1.815], [5.089, 10.131, 9.916]]}}, "run_times": ["melt and quench on the learned potential PET-MAD-S 1.6 (with VASP's single points, to correct its pressure), 6 runs (97 to 102 atoms): 3,754 to 4,900 s each on 4 vCPUs (AMD EPYC, Intel Xeon).", "r²SCAN+rVV10 relaxation in VASP, 6 runs (97 to 102 atoms): 274 to 874 s each on 16 vCPUs (AMD EPYC, Intel Xeon).", "r²SCAN response to a field in VASP, 4 runs (97 to 102 atoms): 1,071 to 2,603 s each on 16 vCPUs (AMD EPYC, Intel Xeon).", "r²SCAN+rVV10 force constants in VASP, 4 runs (97 to 102 atoms): 564 to 911 s each on 16 vCPUs (AMD EPYC, Intel Xeon).", "r²SCAN+rVV10 elastic constants in VASP, 6 runs (97 to 102 atoms): 935 to 1,366 s each on 16 vCPUs (AMD EPYC, Intel Xeon).", "HSE06 levels in VASP, 4 runs (97 to 102 atoms): 123 to 292 s each on 16 vCPUs (AMD EPYC, Intel Xeon).", "r²SCAN optical spectrum in VASP, 4 runs (97 to 102 atoms): 552 to 635 s each on 16 vCPUs (AMD EPYC, Intel Xeon).", "r²SCAN response to a field in VASP (again, by damped steps, as the Born charges had missed their sum rule) (102 atoms): 1,475 s on 16 vCPUs (Intel Xeon)."]}